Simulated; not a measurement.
{"formula": "FeB2O4", "space_group": "P-1", "property": "band gap", "method": {"name": "HSE06, without phonons or spin–orbit coupling", "program": "dft", "known_error": "In our tests on 44 magnetic insulators of 3d metals, HSE06 missed the measured gap, mostly an edge of absorption, by 0.7 eV on average, and was usually too wide."}, "notes": ["Whether the gap is direct is judged in the zone of the magnetic cell, which is twice as large as the crystal's primitive cell and folds its bands.", "Excitations within a partly filled d shell can absorb light far below this gap.", "The remaining notes are on the crystal's structure and ground state.", "r²SCAN+U can choose the wrong magnetic order, or give one to a crystal that really has none.", "With a U, an order of the d orbitals can distort a crystal far more than it really does."], "caution": "The crystal's structure or ground state is in some doubt; see the notes after the results.", "values": {"band_gap_eV": 3.98, "gap_type": "indirect, but nearly direct", "least_direct_gap_eV": 4.01, "sizes_of_the_largest_moments_within_atomic_spheres_μB": {"Fe": 3.49}}, "structure": {"cell": {"a": 4.434, "b": 5.5, "c": 5.569, "alpha": 61.46, "beta": 74.77, "gamma": 74.45}, "sites": [["Fe", "2i", 0.245, 0.3428, 0.1626], ["B", "2i", 0.1225, 0.0789, 0.797], ["B", "2i", 0.379, 0.7047, 0.4184], ["O", "2i", 0.0211, 0.7976, 0.9957], ["O", "2i", 0.038, 0.7773, 0.4403], ["O", "2i", 0.4626, 0.0532, 0.728], ["O", "2i", 0.4785, 0.5084, 0.6975]], "relaxed_in": "r²SCAN+U (U = 2.5 eV on Fe)", "starting_structure": "a calculated one from the Materials Project"}, "ground_state": {"method": "r²SCAN+U", "program": "dft", "energy_above_hull_meV_per_atom": 17, "band_gap_eV": 3.29, "magnetic_order": "antiferromagnetic"}, "notes_on_the_results": {"notes": ["The remaining notes are on the crystal's structure and ground state.", "The crystal's relaxation began in space group C2/c with 14 atoms in the primitive cell, and didn't keep that symmetry.", "Against the structure on which the magnetic orders were first compared, the lowest one's relaxation strains the crystal by up to 1.3% and shifts atoms by up to 0.05 Å."]}, "run_times": {"this_property": ["HSE06 single point with band energies (28 atoms, 36 k-points, bands at 4 k-points, spin-polarised): 6.1 min on 16 vCPUs (AMD EPYC)."]}}